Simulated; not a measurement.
{"subject": "Segregation of Cu in place of Si to the coincidence interface of Si-terminated CoSi2(111) with N-terminated WC-type TaN(0001)", "series": ["Guests in place of Si at the coincidence interface of Si-terminated CoSi2(111) with N-terminated WC-type TaN(0001), in which the guest changes", "Cu in place of Si at the interfaces of CoSi2 (fluorite), in which the other material or the faces that meet changes"], "method": "Plane-wave PAW r²SCAN, at a cutoff of 510 eV, with no spin–orbit coupling, zero-point energy or entropy. The periodic cell has 189 sites and one guest for every 0.86 nm² of the interface, 9.9 Å from its images. Its size is fixed, and its second interface, whose atoms are held, is 15.2 Å away across the CoSi2. The learned potential PET-MAD proposed forms at the interface from 83 starts. r²SCAN relaxed 7 of those forms, mostly the likeliest to be lowest. The perfect crystal, in a cell of 96 sites, was searched likewise. Throughout, the perfect crystal included, the guest replaces one Si atom. It may prefer another sort of site, which isn't compared here. A guest beside a vacancy wasn't tried, and a large one may lie lower there. Nor was it tried on the sites of the TaN or inside that, where it may lie lower. Relaxations ran to 0.015 eV/Å, looser than the program's default, on 4 k-points with a Gaussian smearing of 0.25 eV. Each energy is a single point on 28 k-points, at a smearing of 0.15 eV, with a search for lower electronic states, extrapolated to no smearing. In those the program solves a few k-points and interpolates to the rest, which isn't its default, and the search's trials take a coarser mesh. The other cells' meshes are about as dense. The other methods are such single points on r²SCAN's lowest structures, scaled to their own volume of CoSi2: PBEsol (480 eV, lengths × 0.9993) and RPBE (480 eV, lengths × 1.0144). Neighbours are an element's atoms up to 1.25 times as far as its nearest. A segregation energy is a form's energy less that of the guest's lowest form in the perfect crystal, so a negative one means that the interface binds it. Whether the guest would dissolve or precipitate isn't tested.", "known_errors": "In our tests on 6 cases at interfaces, twice the area moved the lowest segregation energy by 0.04 eV on average (8% of the mean size, and at most 0.11 eV), and the change in the work of separation by 0.07 eV on average (8% of the mean size, and at most 0.18 eV). Harder searches on other potentials found a form over 0.05 eV lower, in the bulk or at the interface, in none of 20 random cases, and on the faces in 4 of 20. None of those tests had a compound wire or SiO2. ", "lab_check": "Too few measurements could be compared to pass or fail our segregation energies at interfaces. Against the only one, a loosely measured enthalpy at Al's interface with Al₂O₃, r²SCAN bound the guest too weakly, by 57% of the measured size.", "clean_interface": {"method": "r²SCAN", "surface_cells_of_wire_and_partner": [7, 12], "angle_between_their_shortest_lattice_vectors_deg": 10.9, "wire_strain_percent": 0, "partner_principal_strains_percent": [-2.2, -2.2], "wire_thickness_A": 15.2, "partner_thickness_A": 9.9, "wire_atoms_in_a_full_layer": 21, "wire_atoms_added_at_the_interface": 0, "wires_outer_layers": [{"atoms": 21, "spacing_from_the_partners_first_layer_A": 2.14}], "pairs_across_the_interface": {"Co-N": {"shortest_A": 2.03, "within_2.36_A": {"pairs_per_nm2": 7.0, "mean_A": 2.12}}, "Co-Ta": {"shortest_A": 3.08, "within_3.55_A": {"pairs_per_nm2": 3.5, "mean_A": 3.29}}, "Si-N": {"shortest_A": 1.7, "within_2.18_A": {"pairs_per_nm2": 14.0, "mean_A": 1.8}}, "Si-Ta": {"shortest_A": 2.53, "within_3.37_A": {"pairs_per_nm2": 12.8, "mean_A": 3.0}}}, "a_layer_of_the_wire": "It has 3 planes, over which its values are means. The outermost plane is 1.38 Å from the partner's first layer.", "work_of_parting_one_layer_within_the_wire_J_m2": 3.07, "found_by": "learned potentials' searches over translations and the number of the wire's formula units, with the lowest forms relaxed in r²SCAN. The orientation and termination were chosen, and the interface was kept sharp."}, "in_the_perfect_crystal": [{"form": "in place of Si", "r²SCAN": {"site_without_the_guest": {"neighbours": "4 Co at a mean 2.30 Å and 6 Si at a mean 2.66 Å", "Voronoi_volume_A3": 13.5}, "guest_to_neighbours_A": {"Co": [2.33, 2.33, 2.33, 2.33], "Si": [2.67, 2.67, 2.67, 2.67, 2.67, 2.67]}, "guest_Voronoi_volume_A3": 13.8, "largest_move_of_the_host_A": 0.03, "guest_Bader_charge_e": 0.09}}], "at_the_interface": [{"form": "in place of Si, 2.1 Å from the plane", "such_places_per_nm2": 1.17, "r²SCAN": {"site_without_the_guest": {"neighbours": "4 Co at a mean 2.36 Å, 5 Si at a mean 2.60 Å and 4 N at a mean 3.46 Å", "Voronoi_volume_A3": 13.2}, "guest_to_neighbours_A": {"Si": [2.39, 2.47, 2.5, 2.54, 2.65, 2.95], "Co": [2.47, 2.54, 2.58, 2.67], "N": [2.96, 3.43]}, "guest_Voronoi_volume_A3": 13.5, "largest_move_of_the_host_A": 0.39, "guest_Bader_charge_e": -0.01, "segregation_energy_eV": -1.02}}, {"form": "in place of Si, 2.5 Å from the plane", "such_places_per_nm2": 1.17, "r²SCAN": {"site_without_the_guest": {"neighbours": "4 Co at a mean 2.33 Å and 6 Si at a mean 2.56 Å", "Voronoi_volume_A3": 12.6}, "guest_to_neighbours_A": {"Si": [2.3, 2.31, 2.42, 2.53, 2.6, 2.64], "Co": [2.43, 2.46, 2.49, 2.51]}, "guest_Voronoi_volume_A3": 12.4, "largest_move_of_the_host_A": 0.2, "guest_Bader_charge_e": -0.11, "segregation_energy_eV": -0.78}}, {"form": "in place of Si, 2.1 Å from the plane (the roomiest site)", "such_places_per_nm2": 1.17, "r²SCAN": {"site_without_the_guest": {"neighbours": "4 Co at a mean 2.36 Å, 6 Si at a mean 2.74 Å and 3 N at a mean 3.32 Å", "Voronoi_volume_A3": 13.8}, "guest_to_neighbours_A": {"Co": [2.44, 2.47, 2.56, 2.66], "Si": [2.47, 2.52, 2.59, 2.64, 2.7, 3.08], "N": [2.91, 3.41]}, "guest_Voronoi_volume_A3": 14.2, "largest_move_of_the_host_A": 0.26, "guest_Bader_charge_e": 0.06, "segregation_energy_eV": -0.51}}, {"form": "in place of Si, 2.1 Å from the plane", "such_places_per_nm2": 1.17, "r²SCAN": {"site_without_the_guest": {"neighbours": "4 Co at a mean 2.29 Å, 5 Si at a mean 2.57 Å and 2 N at a mean 3.20 Å", "Voronoi_volume_A3": 12.5}, "guest_to_neighbours_A": {"Si": [2.35, 2.37, 2.51, 2.57, 2.6], "Co": [2.44, 2.46, 2.46, 2.48], "N": [2.98, 3.43]}, "guest_Voronoi_volume_A3": 12.9, "largest_move_of_the_host_A": 0.3, "guest_Bader_charge_e": -0.08, "segregation_energy_eV": -0.5}}, {"form": "in place of Si, 3.6 Å from the plane", "such_places_per_nm2": 1.17, "r²SCAN": {"site_without_the_guest": {"neighbours": "4 Co at a mean 2.37 Å and 6 Si at a mean 2.65 Å", "Voronoi_volume_A3": 13.7}, "guest_to_neighbours_A": {"Si": [2.38, 2.44, 2.49, 2.74, 2.76, 2.86], "Co": [2.42, 2.44, 2.44, 2.61]}, "guest_Voronoi_volume_A3": 13.9, "largest_move_of_the_host_A": 0.16, "guest_Bader_charge_e": 0.02, "segregation_energy_eV": -0.5}}, {"form": "in place of Si, 2.3 Å from the plane", "such_places_per_nm2": 1.17, "r²SCAN": {"site_without_the_guest": {"neighbours": "4 Co at a mean 2.32 Å, 6 Si at a mean 2.66 Å and 1 N at a mean 3.02 Å", "Voronoi_volume_A3": 13.2}, "guest_to_neighbours_A": {"Si": [2.45, 2.51, 2.58, 2.61, 2.61, 2.83], "Co": [2.45, 2.47, 2.48, 2.54], "N": [2.92]}, "guest_Voronoi_volume_A3": 13.6, "largest_move_of_the_host_A": 0.34, "guest_Bader_charge_e": 0.07, "segregation_energy_eV": -0.44}}, {"form": "in place of Si, 0.8 Å from the plane (the tightest site)", "such_places_per_nm2": 1.17, "r²SCAN": {"site_without_the_guest": {"neighbours": "3 N at a mean 1.81 Å and 2 Co at a mean 2.28 Å", "Voronoi_volume_A3": 9.5}, "guest_off_that_site_A": 0.78, "guest_to_neighbours_A": {"N": [1.88, 2.34], "Si": [2.29, 2.35, 2.64], "Co": [2.38, 2.49, 2.67]}, "guest_Voronoi_volume_A3": 11.2, "largest_move_of_the_host_A": 0.56, "guest_Bader_charge_e": 0.22, "segregation_energy_eV": -0.03}}], "lowest_form": {"segregation_energy_eV": {"r²SCAN": -1.02, "PBEsol": -0.98, "RPBE": -1.01}, "agreement": "The methods agree on the sign. In r²SCAN, PBEsol and RPBE the interface binds the guest. They span 0.04 eV, or 4% of the largest."}, "cohesion": {"method": "The cell is parted between its two materials by 13 Å of vacuum, with a dipole correction, and relaxed. The change in the work of separation is the guest's energy on the faces less that in its lowest form at the interface (Rice and Wang's measure), so a positive one strengthens it and a negative one embrittles it. This is ideal brittle parting, with no plasticity, and it matters only as far as the guest gathers there. r²SCAN relaxed 5 of the potential's forms on the faces. The two materials stay joined at the cell's second interface.", "lab_check": "This sort missed its lab check, of the sign of a guest's effect on adhesion. With the guest in the lowest form that counted on either face, r²SCAN (in some cases r²SCAN+rVV10) had the right sign in 12 of 13 cases where it lowers a measured adhesion, and in 6 of 11 where it raises one (3 of 11 before we found values on oxides' faces unsound, and stopped counting them). With the guest kept on the wire's face those were 9 of 13 and 9 of 11. Most of the measurements are loose, and a bare face can be far more reactive than a real one.", "doubts": ["Some of these results are doubtful; see the notes after them."], "with_the_guest_on_the_face_of_the_wire": {"form": "0.5 Å beyond the outermost plane of the face of CoSi2, with one Si site left empty 1.9 Å away", "r²SCAN": {"site_without_the_guest": {"neighbours": "4 Co at a mean 2.30 Å and 6 Si at a mean 2.62 Å", "Voronoi_volume_A3": 13.2}, "guest_off_that_site_A": 1.92, "guest_to_neighbours_A": {"Si": [2.33, 2.33, 2.33], "Co": [2.43, 2.43, 2.43]}, "largest_move_of_the_host_A": 0.18, "guest_Bader_charge_e": -0.01, "change_in_work_function_eV": -0.22, "segregation_energy_eV": -0.65}, "change_in_work_of_separation_eV_per_guest": {"r²SCAN": 0.37, "PBEsol": 0.59, "RPBE": 0.46}, "at_this_coverage": {"r²SCAN": {"J_m2": 0.07, "percent_of_the_clean_work": 2.2}}, "agreement": "The methods agree on the sign. In r²SCAN, PBEsol and RPBE it raises the work of this parting, which may not be the easiest. They span 0.22 eV, or 37% of the largest."}, "with_the_guest_on_the_face_of_the_other_material": "No form there counted, so there's no value, though that parting may be the easier one.", "notes_on_the_results": {"doubts": ["The clean CoSi2 parts more easily within itself, so this isn't where the joint would break, and its own atoms may also gain by staying on the other face.", "So its faces are metastable, and the value of a guest that disturbs them is unsure by up to about 1.6 eV."]}}, "structure": {"about": "The lowest form at the interface, relaxed in r²SCAN, in Å, from the guest outwards. The interface is normal to z.", "cell": [[9.396, 3.255, 0.0], [-7.517, 6.51, 0.0], [-0.775, 0.227, 25.058]], "atoms": "Cu 0.00 0.00 0.00; Si 0.26 -2.08 1.15; Co 0.34 -0.18 -2.44; Si 0.37 1.93 -1.51; Si 2.18 0.45 1.13; Co 2.06 -1.47 -0.05; Si -1.55 -1.27 -1.57; Co 0.66 2.19 1.18; Si -1.87 0.42 1.82; Co -2.00 -1.58 0.79; Si -1.42 2.59 0.05; N -0.50 0.89 2.78; Si 2.31 -1.15 -2.14; N 0.52 -1.87 2.83; Si -3.51 -0.28 -0.25; Si -1.53 0.95 -3.18; N 2.40 0.27 2.82; N -2.24 -1.19 2.72; Si 2.25 3.10 -0.05; Co -3.46 1.75 0.75; Si -1.66 -3.58 -0.22; Si 3.99 -0.28 -0.42; Si 0.35 -2.33 -3.28; Si 2.19 1.01 -3.28; Co -1.52 3.11 -2.23; Co -3.42 -0.15 -2.46; Si -3.42 1.96 -1.58; Ta -0.70 -0.78 4.12; Si 2.13 -3.72 -0.04; N 1.35 2.99 2.84; N -3.17 1.37 2.72; Co 2.18 3.10 -2.32; Ta 1.12 1.38 4.07; Co -1.46 -3.39 -2.48; Co 0.19 -4.42 0.99; Co 4.10 1.84 0.62; Si -0.27 4.29 1.69; Si 3.81 -2.40 1.12; Co 2.20 -3.40 -2.28; Si 0.35 -0.15 -4.74; Ta 2.10 -1.34 4.08; N -1.32 3.62 2.93; Si 4.09 1.98 -1.71; Ta -1.67 1.99 4.15; Co 4.15 -0.09 -2.69; N 3.41 -2.37 2.80; N -1.39 -4.19 2.73; Si -3.32 -2.26 -3.30; Si 0.36 4.16 -3.21; Ta 0.22 -3.54 4.05; Ta -3.56 -0.23 4.08; Si -5.32 0.72 1.55; Ta -2.57 -2.91 4.06; N -0.42 0.87 5.59; Ta 3.97 0.89 4.06; Co -1.52 0.94 -5.49; Si 4.13 -2.39 -3.25; Si -1.52 3.08 -4.66; Si 5.67 0.22 1.22; N -5.12 -0.69 2.65; Si -3.40 -0.15 -4.76; N 0.53 -1.87 5.56; Ta 0.23 4.10 4.23; N 5.25 -0.18 2.83; Co 0.39 -2.31 -5.55; Co 5.79 -1.69 0.08; Si 2.22 3.10 -4.71; Co 2.22 0.92 -5.56; Si -1.50 -3.39 -4.79; N 2.41 0.31 5.55; N -2.28 -1.30 5.55; Si 2.23 -3.41 -4.70; Si -5.32 0.95 -3.16; Si 6.00 -1.15 -2.01; Si 4.14 -0.15 -4.92; Ta -4.48 2.48 4.05; N 1.47 3.01 5.61; N -3.24 1.42 5.57; Si 0.35 2.02 -6.28; Si -1.50 -1.22 -6.34; Ta 4.93 -1.82 4.12; N -1.36 3.59 5.64; Si 2.25 -1.25 -6.37; Co 0.33 4.17 -5.48; N -6.07 1.84 2.70; Co -3.36 -2.31 -5.59; N 3.35 -2.40 5.56; N -1.33 -4.01 5.58; Ta -0.72 -0.77 7.01; Ta 1.15 1.39 7.00; Co 4.13 -2.36 -5.53; Si -3.41 1.98 -6.25; Ta 2.09 -1.32 7.01; Ta -1.67 1.95 7.03; N -5.12 -0.76 5.55; Ta -6.42 0.28 4.09; N 5.24 -0.20 5.55; Si -7.22 1.99 -1.55; Co -5.31 0.93 -5.45; Si 0.33 -4.51 -6.23; Si 4.12 2.02 -6.28; Ta -3.54 -0.22 6.98; Ta 0.22 -3.48 7.01; Si -1.48 0.93 -7.80; Ta -2.60 -2.93 6.98; Ta 3.97 0.86 6.98; Si 0.34 -2.29 -7.83; Ta 0.22 4.12 7.05; Si 2.24 0.89 -7.83; N -6.05 1.94 5.56; N -0.42 0.86 8.45; N 0.52 -1.86 8.46; Ta -4.49 2.50 7.01; Ta 4.90 -1.84 7.03; N 2.40 0.31 8.43; N -2.29 -1.31 8.39; Si 6.00 -1.25 -6.33; Co 0.39 2.00 -8.58; Si 0.33 4.17 -7.78; Si -3.38 -2.31 -7.87; Co -1.52 -1.21 -8.69; N 1.48 3.03 8.45; Co 2.26 -1.26 -8.75; N -3.22 1.43 8.43; Si 4.16 -2.32 -7.82; N -1.35 3.60 8.48; Co -3.37 1.97 -8.55; N 3.34 -2.38 8.47; Si -5.28 0.87 -7.74; N -1.34 -4.03 8.44; Si 0.34 -0.11 -9.46; Ta -6.36 0.32 7.01; Co 0.32 -4.52 -8.51; Co 4.10 1.99 -8.58; N -5.11 -0.77 8.42; Si 2.22 -3.51 -8.99; N 5.22 -0.21 8.42; Si -1.49 3.11 -9.34; Ta -0.75 -0.77 9.93; Si -3.43 -0.18 -9.40; Ta 1.16 1.40 9.87; Si 2.24 3.12 -9.36; Si -1.50 -3.39 -9.42; Ta 2.06 -1.31 9.95; Ta -1.62 1.98 9.95; Si 4.17 -0.15 -9.46; Ta -3.52 -0.19 9.83; Ta 0.20 -3.52 9.95; N -6.04 1.94 8.46; Ta -2.59 -2.96 9.84; Co 6.01 -1.22 -8.66; Ta 3.94 0.88 9.89; Ta 0.23 4.09 9.95; Si 0.44 2.13 -10.82; Si -1.54 -1.18 -10.98; Ta -4.47 2.50 9.94; Ta 4.92 -1.80 9.96; Si 2.25 -0.92 -10.99; N -0.34 0.86 11.28; N 0.46 -1.91 11.21; N -2.37 -1.34 11.11; Si -3.34 2.02 -10.81; N 2.40 0.36 11.30; Si 4.02 1.98 -10.79; Si 0.42 -4.48 -10.79; N -3.18 1.40 11.17; Co 2.32 -3.17 -11.10; N 1.50 2.95 11.32; Ta -6.33 0.28 9.95; Co 0.27 0.09 -11.84; N 3.34 -2.37 11.21; N -1.35 3.64 11.35; N -1.46 -4.04 11.30; Co -1.41 3.12 -11.61; Co -1.31 -3.36 -11.71; Co -3.66 -0.26 -11.72; N -4.96 -0.76 11.27; N 5.21 -0.10 11.22; Co 2.31 3.15 -11.75; Si 0.62 -2.23 -12.24; Si -1.77 1.00 -12.31; Si 1.32 1.32 12.38; Si 6.06 -1.14 -10.97; Co 4.12 -0.03 -11.90; Si -3.75 -1.86 12.09; N -6.03 1.92 11.20; Si 4.13 -2.34 -12.16; Si 0.46 4.29 -12.53; Si -5.26 1.32 -12.20"}, "run_times": ["relaxations with the learned potential PET-MAD, which propose the guest's sites, 3 runs (96 to 189 atoms): 56 to 834 s each on 16 vCPUs (AMD EPYC, Intel Xeon).", "r²SCAN relaxation, 13 runs (96 to 189 atoms): 70 to 1,118 s each on 8 vCPUs (AMD EPYC, AMD EPYC 9755, Intel Xeon).", "r²SCAN single point, with a search for lower electronic states, in the DFT code, 2 runs (96 atoms): 477 to 558 s each on 8 vCPUs (AMD EPYC).", "PBEsol stresses of the perfect crystal, for its lattice, in the DFT code (3 atoms): 6 s on 16 vCPUs (AMD EPYC).", "PBEsol single point, with a search for lower electronic states, in the DFT code, 2 runs (96 atoms): 275 to 290 s each on 8 vCPUs (AMD EPYC).", "RPBE stresses of the perfect crystal, for its lattice, in the DFT code (3 atoms): 6 s on 16 vCPUs (AMD EPYC).", "RPBE single point, with a search for lower electronic states, in the DFT code, 2 runs (96 atoms): 225 to 314 s each on 8 vCPUs (AMD EPYC, Intel Xeon).", "r²SCAN single point, with a search for lower electronic states, in the DFT code, 8 runs (189 atoms): 1,315 to 3,910 s each on 16 vCPUs (AMD EPYC, AMD EPYC 9755, Intel Xeon).", "PBEsol single point, with a search for lower electronic states, in the DFT code, 3 runs (189 atoms): 33 to 64 s each on one H100.", "PBEsol single point, with a search for lower electronic states, in the DFT code, 2 runs (189 atoms): 30 to 63 s each on one H200.", "RPBE single point, with a search for lower electronic states, in the DFT code, 3 runs (189 atoms): 38 to 118 s each on one H100.", "RPBE single point, with a search for lower electronic states, in the DFT code, 2 runs (189 atoms): 41 to 115 s each on one H200.", "r²SCAN relaxation (189 atoms): 17 s on one H200.", "r²SCAN relaxation, 6 runs (189 atoms): 19 to 30 s each on one H100.", "r²SCAN single point, with a search for lower electronic states, in the DFT code (189 atoms): 285 s on one H200.", "r²SCAN single point, with a search for lower electronic states, in the DFT code, 2 runs (189 atoms): 297 to 298 s each on one H100."]}